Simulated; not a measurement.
{"molecule": "RhMeF2", "what": "The cross section and rate for the ionisation of difluoro(methyl)rhodium by electrons, with its polarisability, in the gas", "formula": "CH3F2Rh", "ligands": {"Me": "methyl"}, "about": "Each species is calculated as one molecule in vacuum, in its lowest form found. Molecules are chosen to fill series, and some have never been made.", "series": ["The ions of MMeF2, in the gas", "The ions of RhF2X, in the gas", "The ions of RhMe₃₋ₙFₙ, in the gas", "The ions of RhMeFₙ, in the gas"], "method": {"structure": "The lowest form found of the neutral, a triplet, from starts that the learned potential OrbMol-v2 proposed. It was relaxed in ωB97X-D3(BJ), in PySCF.", "cross_section": "The binary-encounter-Bethe (BEB) model of Kim and Rudd (Phys. Rev. A 50, 3954), a formula with no fitted constant, on the binding and kinetic energies of Hartree–Fock orbitals from PySCF 2.15.1. Those are in def2-TZVP. The level with the largest share (90%) of the orbital that ωB97X-D3(BJ)'s ion lacks is moved to ωB97M-V's vertical ionisation energy, as is any that lies above that, and the others keep Hartree–Fock's energies, which are often too deep. The rates depend strongly on those levels, so they're rougher than the peak. It's the total over all the ions that a collision gives, but leaves out excitation followed by autoionisation. Orbitals of like energies are listed together. Atoms beyond Ne have that basis uncontracted, and SBKJC core potentials, after Huo and Kim (Chem. Phys. Lett. 319, 576). Ionisation from those cores is left out.", "on_G₀W₀'s_levels": "The same sum, on ωB97X-D3(BJ)'s orbitals in that basis, with their binding energies from PySCF's G₀W₀ (density-fitted, by analytic continuation), and with no level moved. Each estimates a band of the photoelectron spectrum, without spin–orbit coupling, though beyond about 20 eV a real band often breaks up into satellites. Levels that DFT puts deeper than 40 eV only keep DFT's energies, and are marked so. A level's make-up is Löwdin's, in the free atoms' orbitals. Each spin has levels of its own, which only roughly stand for the ion's multiplets.", "dipole_and_polarisability": "ωB97M-V without its VV10 term, in PySCF, with all electrons in x2c-TZVPPall and diffuse functions. The polarisability is the electronic part alone, from the dipole in small static fields."}, "checks_against_measurements": ["On 1 measured peak cross section of a transition metal's compound, BEB on Hartree–Fock's levels is off by 0.30 Å² (2.0%), but that is too few to judge. BEB on G₀W₀'s levels is off by 9.7%.", "The rates, and the cross sections away from the peak, aren't checked.", "On 23 measured first photoelectron bands of transition metals' compounds (mostly closed shells), G₀W₀ is off by a mean of 0.25 eV (2.6%) and at most 0.7 eV, which passes the limit of 5% that was set beforehand. Their deeper levels aren't checked.", "On 16 measured polarisabilities (of hydrides, halides, three metallocenes and OsO4), ωB97M-V is off by a mean of 0.31 Å³ (3.6%), which passes the limit of 6% that was set beforehand, as do its trends. It had no case like this one, so this counts as unchecked."], "vertical_ionisation_energy_eV": {"ωB97M-V": 10.2, "PBE0-D3(BJ)": 10.03, "r²SCAN-D4": 9.79, "B2GP-PLYP-D3(BJ)": 10.14, "CCSD(T)": 10.18}, "Hartree–Fock_orbitals_[binding_eV,kinetic_eV,electrons]": [[12.2, 61.5, 1], [12.2, 72.9, 1, "moved to the ionisation energy"], [13.3, 78.4, 1], [13.9, 92.4, 2], [14.3, 48.5, 1], [15.0, 64.6, 1], [15.4, 74.4, 3], [15.9, 78.4, 2], [16.1, 69.1, 3], [16.3, 80.7, 1], [16.5, 62.9, 1], [17.3, 35.1, 1], [17.4, 44.2, 1], [17.6, 50.5, 1], [18.1, 75.0, 1], [18.8, 72.6, 2], [19.4, 74.2, 1], [25.9, 34.6, 1], [27.2, 36.2, 1], [40.4, 106.1, 3], [41.0, 104.2, 1], [64.7, 65.5, 3], [70.3, 65.3, 3], [102.9, 43.6, 1], [107.4, 43.3, 1], [307.0, 435.9, 2], [713.5, 1013.4, 4]], "BEB_cross_section_Å²": {"12 eV": 0.0655, "15 eV": 0.333, "20 eV": 1.75, "30 eV": 4.57, "50 eV": 7.42, "70 eV": 8.47, "100 eV": 8.86, "200 eV": 7.86, "500 eV": 5.06, "1000 eV": 3.19}, "its_peak": {"eV": 102, "Å²": 8.86}, "BEB_rate_coefficient_for_Maxwellian_electrons_m³_per_s": {"kT = 2 eV": {"value": 6.3e-17, "with_the_methods'_highest_and_lowest_ionisation_energies": [6.3e-17, 7.2e-17]}, "kT = 3 eV": {"value": 7.1e-16, "with_the_methods'_highest_and_lowest_ionisation_energies": [7.1e-16, 7.6e-16]}, "kT = 5 eV": {"value": 6.4e-15, "with_the_methods'_highest_and_lowest_ionisation_energies": [6.4e-15, 6.6e-15]}, "kT = 10 eV": {"value": 4.4e-14, "with_the_methods'_highest_and_lowest_ionisation_energies": [4.4e-14, 4.4e-14]}}, "on_G₀W₀'s_levels": {"G₀W₀_levels_[binding_eV,kinetic_eV,electrons,make-up]": [[10.1, 69.5, 1, "61% Rh 4d"], [10.9, 61.3, 1, "51% Rh 4d"], [10.9, 75.3, 1, "86% Rh 4d"], [11.5, 93.0, 2, "53% Rh 4d, 43% F 2p"], [11.9, 73.8, 1, "84% Rh 4d"], [12.6, 52.9, 1, "49% Rh 4d, 40% C 2p"], [13.3, 62.3, 1, "63% Rh 4d, 26% C 2p"], [13.6, 79.6, 2, "92% F 2p"], [14.0, 75.7, 2, "79% F 2p"], [14.4, 75.1, 2, "77% F 2p"], [14.4, 83.1, 2, "96% F 2p"], [14.9, 60.9, 1, "51% F 2p, 24% C 2p"], [15.6, 30.8, 2, "54% C 2p, 31% H 1s"], [15.7, 74.0, 1, "54% F 2p, 46% Rh 4d"], [15.8, 42.4, 1, "38% C 2p, 24% F 2p"], [16.3, 80.3, 1, "71% F 2p, 24% Rh 4d"], [16.4, 59.1, 1, "37% Rh 4d, 35% F 2p"], [16.8, 78.4, 1, "62% F 2p, 30% Rh 4d"], [23.2, 36.1, 2, "54% C 2s, 39% H 1s"], [35.0, 107.8, 3, "95% F 2s"], [35.6, 105.8, 1, "90% F 2s"], [58.2, 65.6, 3, "99% Rh 4p", "DFT's"], [59.6, 65.6, 2, "100% Rh 4p", "DFT's"], [61.1, 65.6, 1, "98% Rh 4p", "DFT's"], [92.6, 44.0, 2, "98% Rh 4s", "DFT's"], [280.7, 435.5, 2, "99% C 1s", "DFT's"], [672.9, 1012.9, 4, "100% F 1s", "DFT's"]], "BEB_cross_section_Å²": {"12 eV": 0.176, "15 eV": 0.939, "20 eV": 3.16, "30 eV": 6.54, "50 eV": 9.66, "70 eV": 10.7, "100 eV": 11.0, "200 eV": 9.48, "500 eV": 5.99, "1000 eV": 3.74}, "its_peak": {"eV": 93, "Å²": 11.0}, "BEB_rate_coefficient_for_Maxwellian_electrons_m³_per_s": {"kT = 2 eV": 1.5e-16, "kT = 3 eV": 1.4e-15, "kT = 5 eV": 1.1e-14, "kT = 10 eV": 6.4e-14}, "agreement": "Its first level, at 10.09 eV, is 1% below ωB97M-V's vertical ionisation energy without its spin–orbit shift. Its peak is 24% above that on Hartree–Fock's levels, and its rate at kT = 3 eV is 103% above theirs."}, "in_ωB97M-V": {"dipole_moment_D": 0.99, "mean_polarisability_Å³": 7.37}, "atoms_in_ωB97X-D3(BJ)_Å": "Rh 0.000 0.000 0.000; C -1.184 -0.795 -1.402; H -1.610 0.054 -1.939; H -0.532 -1.397 -2.036; H -1.943 -1.393 -0.905; F 1.095 1.003 -1.104; F -0.928 -0.898 1.338", "run_times": ["ωB97X-D3(BJ) relaxations of a neutral species, with its vibrations, and its single points in four functionals and with spin–orbit coupling, and its ions at that structure, its Hartree–Fock orbitals and its dipole in small fields, in PySCF (7 atoms): 1,341 s on 4 vCPUs (AMD EPYC).", "ωB97X-D3(BJ) single points of a neutral and its cation, with the neutral's Hartree–Fock orbitals and G0W0 levels, in PySCF (7 atoms): 32 s on 4 vCPUs (AMD EPYC)."]}